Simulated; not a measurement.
{"formula": "K3Al4(PO4)2F9", "space_group": "P2_1/m", "property": "electric field gradients and quadrupole couplings", "method": {"name": "r²SCAN", "program": "dft", "known_error": "In our tests on 74 crystals, 83 quadrupole couplings of various elements lay typically 10% from the measured ones, and within 25% four times in five, though small ones can be far off."}, "notes": ["The gradients are for atoms at rest. Vzz is the tensor's principal value of largest size. A coupling is the size of eQVzz/h, for the isotope's tabulated quadrupole moment Q (Stone, IAEA, INDC(NDS)-0833, 2021). A site's number counts its element's sites in the structure's order.", "The remaining notes are on the crystal's structure and ground state.", "The gap in r²SCAN is typically 20 to 30% too narrow, by our tests."], "values": {"sites": {"K1": {"Vzz_1e21_V_per_m2": 1.04, "asymmetry": 0.66, "isotope": "39K", "quadrupole_coupling_size_MHz": 1.51, "highest_NQR_line_MHz": 0.811}, "K2": {"Vzz_1e21_V_per_m2": 1.49, "asymmetry": 0.68, "isotope": "39K", "quadrupole_coupling_size_MHz": 2.17, "highest_NQR_line_MHz": 1.16}, "Al1": {"Vzz_1e21_V_per_m2": 1.15, "asymmetry": 0.17, "Vzz_axis": "towards a neighbouring F", "isotope": "27Al", "quadrupole_coupling_size_MHz": 4.07, "highest_NQR_line_MHz": 1.21}, "Al2": {"Vzz_1e21_V_per_m2": 1.39, "asymmetry": 0.31, "Vzz_axis": "towards a neighbouring F", "isotope": "27Al", "quadrupole_coupling_size_MHz": 4.91, "highest_NQR_line_MHz": 1.45}, "Al3": {"Vzz_1e21_V_per_m2": 0.49, "asymmetry": 0.34, "Vzz_axis": "at 59° to its shortest bond (to F)", "isotope": "27Al", "quadrupole_coupling_size_MHz": 1.72, "highest_NQR_line_MHz": 0.505}, "P": {"Vzz_1e21_V_per_m2": 1.14, "asymmetry": 0.23}, "O1": {"Vzz_1e21_V_per_m2": 9.66, "asymmetry": 0.36, "isotope": "17O", "quadrupole_coupling_size_MHz": 5.98, "highest_NQR_line_MHz": 1.75}, "O2": {"Vzz_1e21_V_per_m2": 9.58, "asymmetry": 0.23, "isotope": "17O", "quadrupole_coupling_size_MHz": 5.93, "highest_NQR_line_MHz": 1.76}, "O3": {"Vzz_1e21_V_per_m2": 9.73, "asymmetry": 0.32, "isotope": "17O", "quadrupole_coupling_size_MHz": 6.02, "highest_NQR_line_MHz": 1.77}, "O4": {"Vzz_1e21_V_per_m2": 9.97, "asymmetry": 0.28, "isotope": "17O", "quadrupole_coupling_size_MHz": 6.17, "highest_NQR_line_MHz": 1.82}, "F1": {"Vzz_1e21_V_per_m2": 8.08, "asymmetry": 0.57}, "F2": {"Vzz_1e21_V_per_m2": 10.4, "asymmetry": 0.22}, "F3": {"Vzz_1e21_V_per_m2": 9.44, "asymmetry": 0.3}, "F4": {"Vzz_1e21_V_per_m2": 9.58, "asymmetry": 0.25}, "F5": {"Vzz_1e21_V_per_m2": 6.64, "asymmetry": 0.1}, "F6": {"Vzz_1e21_V_per_m2": 9.98, "asymmetry": 0.33}}}, "structure": {"cell": {"a": 6.725, "b": 13.881, "c": 7.274, "beta": 105.89}, "sites": [["K", "2e", 0.0786, 0.25, 0.0429], ["K", "4f", 0.1866, 0.5102, 0.2912], ["Al", "2e", 0.0265, 0.25, 0.5523], ["Al", "2e", 0.5167, 0.25, 0.5395], ["Al", "4f", 0.3276, 0.6224, 0.8182], ["P", "4f", 0.3463, 0.1017, 0.7858], ["O", "4f", 0.1362, 0.154, 0.7245], ["O", "4f", 0.3146, 0.5018, 0.7095], ["O", "4f", 0.4215, 0.1038, 0.0043], ["O", "4f", 0.4978, 0.6505, 0.3024], ["F", "2e", 0.2355, 0.25, 0.4367], ["F", "2e", 0.6764, 0.25, 0.1088], ["F", "2e", 0.7956, 0.25, 0.6327], ["F", "4f", 0.0908, 0.6567, 0.6222], ["F", "4f", 0.1553, 0.592, 0.9551], ["F", "4f", 0.4722, 0.6614, 0.6461]], "relaxed_in": "r²SCAN", "starting_structure": "a measured one from the Crystallography Open Database"}, "ground_state": {"method": "r²SCAN", "program": "dft", "energy_above_hull_meV_per_atom": 0, "magnetic_order": "none"}, "notes_on_the_results": {"notes": ["By Löwdin's projections, Al1's p orbital along the axis of Vzz holds 0.36 electrons, and the two across it 0.40 each on average; Al2's p orbital along the axis of Vzz holds 0.35 electrons, and the two across it 0.40 each on average; Al3's p orbital along the axis of Vzz holds 0.37 electrons, and the two across it 0.39 each on average. These counts move charge from anions to cations, so they compare only between sites with like neighbours, and to about 0.03 electron. In our tests an imbalance of under 0.2 electron followed the gradient poorly."]}, "run_times": {"this_property": ["r²SCAN single point with electric field gradients (52 atoms, 60 k-points): 19 s on 16 vCPUs (AMD EPYC).", "r²SCAN single point (52 atoms, 60 k-points): 38 s on 16 vCPUs (AMD EPYC).", "Together these used 15 vCPU-minutes."]}}